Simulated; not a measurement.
{"formula": "Ra3TcO6", "space_group": "C2/m", "property": "electric field gradients and quadrupole couplings", "method": {"name": "r²SCAN", "program": "dft", "known_error": "In our tests on 74 crystals, none a known magnet or with a U, 83 quadrupole couplings lay typically 10% from the measured ones, but small ones can be far off, and in four salts with nearly degenerate d orbitals Fe's Mössbauer splittings were mostly 1.6 to 3 times too large."}, "notes": ["The gradients are for atoms at rest. Vzz is the tensor's principal value of largest size. A coupling is the size of eQVzz/h, for the isotope's tabulated quadrupole moment Q (Stone, IAEA, INDC(NDS)-0833, 2021). A site's number counts its element's sites in the structure's order.", "We haven't compared a gradient at Ra1 and Ra2 with measurement, so the known error doesn't cover it.", "The gradients are those of the magnetic state, whose order, uneven filling of the orbitals or slight distortion can give a site a gradient or an asymmetry that the structure's symmetry forbids. Where it makes a site's atoms differ, the largest is given. An NQR line leaves out the hyperfine field of that order, which would split it.", "The values leave out spin–orbit coupling.", "The remaining notes are on the crystal's structure and ground state.", "Nearly all the compounds of Ra from which the hull is built are copies of like elements' compounds, so a missing competing phase is likelier than usual.", "r²SCAN can choose the wrong magnetic order, or give one to a crystal that really has none."], "caution": "Some of these results are doubtful; see the notes after them.", "structure": {"cell": {"a": 10.638, "b": 6.22, "c": 6.492, "beta": 123.51}, "sites": [["Ra", "2a", 0, 0, 0], ["Ra", "4i", 0.2396, 0, 0.722], ["Tc", "2d", 0, 0.5, 0.5], ["O", "4i", 0.3026, 0, 0.2196], ["O", "8j", 0.0543, 0.2775, 0.3491]], "relaxed_in": "r²SCAN", "starting_structure": "a guess, made by putting other elements into another crystal's structure, with its cell estimated from like compounds, by learned potentials and a fit to DFT's volumes"}, "values": {"sites": {"Ra1": {"Vzz_1e21_V_per_m2": -29.4, "asymmetry": 0.07}, "Ra2": {"Vzz_1e21_V_per_m2": 6.05, "asymmetry": 0.83}, "Tc": {"Vzz_1e21_V_per_m2": 8.43, "asymmetry": 0.1, "isotope": "99Tc", "quadrupole_coupling_size_MHz": 26.3, "highest_NQR_line_MHz": 4.38}, "O1": {"Vzz_1e21_V_per_m2": -0.83, "asymmetry": 0.09, "Vzz_axis": "along a", "isotope": "17O", "quadrupole_coupling_size_MHz": 0.512, "highest_NQR_line_MHz": 0.153}, "O2": {"Vzz_1e21_V_per_m2": 2.97, "asymmetry": 0.8, "Vzz_axis": "towards a neighbouring Tc", "isotope": "17O", "quadrupole_coupling_size_MHz": 1.84, "highest_NQR_line_MHz": 0.503}}}, "ground_state": {"method": "r²SCAN", "program": "dft", "energy_above_hull_meV_per_atom": 0, "magnetic_order": "antiferromagnetic", "kind_of_order_is_decided_in_this_method": false}, "notes_on_the_results": {"notes": ["By Löwdin's projections, O1's p orbital along the axis of Vzz holds 1.63 electrons, and the two across it 1.62 each on average; O2's p orbital along the axis of Vzz holds 1.59 electrons, and the two across it 1.67 each on average. These counts move charge from anions to cations, so they compare only between sites with like neighbours, and to about 0.03 electron. In our tests an imbalance of under 0.2 electron followed the gradient poorly.", "Where the asymmetry is near 1, Vzz's sign and axis say little.", "The remaining notes are on the crystal's structure and ground state.", "The magnetic order is undecided, since the lowest states are too close to rank with confidence.", "In its magnetic order, a distortion shifts atoms by up to 0.02 Å, which is averaged out in the structure that is given.", "Without a U, the gap in r²SCAN of a compound with moments on an open d shell can be several times too narrow."]}, "run_times": {"this_property": ["r²SCAN single point with electric field gradients, 2 runs (20 atoms, spin-polarised): 4.2 min (256 k-points) and 6.9 min (540 k-points) on 16 vCPUs (Intel Xeon).", "r²SCAN single point (20 atoms, 256 k-points, spin-polarised): 4.3 min on 16 vCPUs (Intel Xeon).", "Together these used 4.1 vCPU-hours."]}}